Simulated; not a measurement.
{"formula": "HfTi6Mn2", "space_group": "C2/m", "property": "orbital make-up of the electronic states", "method": {"name": "r²SCAN, with Löwdin's projections of the states", "program": "our DFT code", "known_error": "In our tests on 61 crystals, our DFT code and VASP agreed within 0.05 eV on a centre and 1 point on a share nine times in ten, but another choice of orbitals often changes a share by 10 to 60% of itself, and typically moves a centre by 0.1 eV, or by 0.3 for an early metal's d and 0.7 for a metal's p."}, "notes": ["Our DFT code projects the states on free atoms' orbitals, made orthogonal by Löwdin's method, and our own script averages over energy, so counts and shares are approximate.", "A shell's centre is the mean energy of the middle 80% of its filled states, over all its element's atoms, and its marks are the means around their 10% and 90% points. Its count includes its share of the bonds, so a formally empty shell has one too.", "Energies are from the Fermi level, and states are counted down to −12 eV, or −17 for Hf 5d and Ti 3d. A shell may have gaps between its marks, so its centre is a mean and needn't be a level. Weight in a distant band can pull a mark far out, and the centre too.", "Densities of states are of both spins, and are converged to about 5%, except beside narrow peaks and in dips. Those at the Fermi level are averaged over about 0.1 eV, so beside a steep edge they take in its tail.", "The rest of the states lies in shells that aren't named, such as most elements' outer s, or in no orbital, as between the atoms. Most metals' empty p shells aren't projected on, so their neighbours' counts and shares take in part of that weight.", "These states are calculated without spin–orbit coupling, which would split Hf 5d."], "values": {"filled_shells": {"Hf 5d": {"electrons_per_atom": 3.2, "centre_eV": -1.95, "lower_mark_eV": -3.4, "upper_mark_eV": -0.6}, "Ti 3d": {"electrons_per_atom": 2.9, "centre_eV": -1.46, "lower_mark_eV": -2.9, "upper_mark_eV": -0.4}, "Mn 3d": {"electrons_per_atom": 6.1, "centre_eV": -1.51, "lower_mark_eV": -2.7, "upper_mark_eV": -0.7}}, "states_at_the_fermi_level_per_eV_per_atom": 0.86, "mean_states_per_eV_per_atom_in_ranges_from_the_fermi_level": {"−1.5 to 0 eV": 1.49, "−0.3 to 0 eV": 0.78, "0 to 0.3 eV": 1.01, "0 to 1.5 eV": 1.06}, "shares_at_the_fermi_level_percent": {"Ti 3d": 71, "Mn 3d": 8, "Hf 5d": 7, "the rest": 14}, "states_at_the_fermi_level_per_eV_per_atom_of_its_element": {"Hf 5d": 0.52, "Ti 3d": 0.91, "Mn 3d": 0.33}}, "structure": {"cell": {"a": 10.237, "b": 3.063, "c": 9.7, "beta": 108.93}, "sites": [["Hf", "2a", 0, 0, 0], ["Ti", "4i", 0.0209, 0, 0.3224], ["Ti", "4i", 0.3079, 0, 0.1288], ["Ti", "4i", 0.3212, 0, 0.4249], ["Mn", "4i", 0.3333, 0, 0.7723]], "relaxed_in": "r²SCAN", "starting_structure": "a calculated one from the Alexandria database"}, "ground_state": {"method": "r²SCAN", "program": "our DFT code", "energy_above_hull_meV_per_atom": 18, "magnetic_order": "none"}, "notes_on_the_results": {"notes": ["Within 1.5 eV of the Fermi level the density of states, per eV and atom and averaged over about 0.1 eV, is highest (2.54) at −1.25 eV. It stays above half of that from −1.48 to −0.63 eV. Within 1.5 eV of the Fermi level it is lowest (0.75) at −0.25 eV."]}, "run_times": {"this_property": ["Our DFT code, r²SCAN single point with density of states (9 atoms, 12×12×12 k-mesh, 23×23×23 k-mesh for the density of states): 3.5 min on 16 vCPUs (AMD EPYC)."]}}